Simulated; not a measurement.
{"formula": "MnSc2O4", "space_group": "Fd-3m", "property": "electronic permittivity and Born charges", "method": {"name": "HSE06 perturbation theory, with the ions held, on the structure from r²SCAN+U (U = 1.7 eV on Mn), in its magnetic order", "program": "dft", "known_error": "In our tests of HSE06 on 15 magnetic insulators, beside four in which it gave no value or didn't finish, the electronic permittivity was typically 6% from the measured one, and no crystal's mean error was much over 10%, except in two compounds of Eu, whose values were 20 and 51% too high."}, "notes": ["The indices and the reflectance, at normal incidence, hold well below the gap and above the vibrations, and the polarisability is by Clausius and Mossotti's relation.", "Tensors have x along a and y in the plane of a and b, and a Born tensor is that of the atom at its site's listed position, with a row for each direction of the field.", "The structure's stability wasn't tested in HSE06.", "The remaining notes are on the crystal's structure and ground state.", "In our tests on oxides of divalent Mn or Ni, the gap in r²SCAN with a U was mostly too narrow, by up to 1.8 eV.", "r²SCAN+U can choose the wrong magnetic order, or give one to a crystal that really has none."], "structure": {"origin_choice": 2, "cell": {"a": 8.842}, "sites": [["Mn", "8a", 0.125, 0.125, 0.125], ["Sc", "16d", 0.5, 0.5, 0.5], ["O", "32e", 0.2614, 0.2614, 0.2614]], "relaxed_in": "r²SCAN+U (U = 1.7 eV on Mn)", "starting_structure": "a calculated one from the Open Quantum Materials Database"}, "values": {"electronic_permittivity": 3.83, "refractive_index": 1.96, "principal_refractive_indices": [1.958, 1.958, 1.958], "birefringence": 0.0, "reflectance_below_the_gap": 0.105, "electronic_polarisability_Å3_per_formula_unit": 10.0, "electronic_permittivity_tensor": [[3.83, 0, 0], [0, 3.83, 0], [0, 0, 3.83]], "born_charges_e": [{"site": "Mn", "mean": 2.33}, {"site": "Sc", "mean": 3.6, "tensor": [[3.6, 0.47, 0.47], [0.47, 3.6, 0.47], [0.47, 0.47, 3.6]]}, {"site": "O", "mean": -2.38, "tensor": [[-2.38, -0.07, -0.07], [-0.07, -2.38, -0.07], [-0.07, -0.07, -2.38]]}]}, "ground_state": {"method": "r²SCAN+U", "program": "dft", "energy_above_hull_meV_per_atom": 0, "magnetic_order": "antiferromagnetic"}, "run_times": {"this_property": ["HSE06 single point (14 atoms, 16 k-points, spin-polarised): 12 s on 16 vCPUs (AMD EPYC).", "HSE06 DFPT permittivity and Born charges with their ground state (14 atoms, 16 k-points, further k-points of its own for the field's response, spin-polarised): 2.0 min on 16 vCPUs (AMD EPYC).", "Together these used 35 vCPU-minutes."]}}